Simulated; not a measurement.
{"material": "amorphous SiO₂/largely crystalline HfO₂ with an oxide layer of 50% Ge and 50% Tl", "family": "dipole layers between amorphous silica and largely crystalline hafnia", "design": {"dopant": "Tl", "codopant": "Ge", "share": 50}, "added_cations_1e14_per_cm2": {"Ge": 3.63, "Tl": 3.63}, "method": "Learned potentials made this structure. NEP89 quenched the two films, and PET-MAD relaxed them, and then, with every mass set to 25 u, melted the middle of the stack at 5000 K, held it at 3200 K for 4.5 ps, cooled it to 1400 K in 9 ps and then to 100 K, and relaxed it. r²SCAN at 500 eV (PAW, Γ point, dipole correction) then relaxed it for up to 12 steps, towards 0.12 eV/Å. Atoms tagged 0 stayed where the potentials put them, and those tagged 2 moved as one body. The undoped stacks' and crystalline oxides' values were calculated beforehand in the DFT code, with the same PAW files. A threshold shift is the vacuum step of a blank, which is the same stack with a layer of HfO₂, less this stack's.", "check_against_measurements": "This method missed its check: for six elements, differences between mean shifts were 0.32 V off, where 0.25 was allowed and predicting no change gives 0.44. That supports a large change's direction, and not its size. The other quantities are unchecked. No measured shift was compared for Ge. No measured shift was compared for Tl.", "limits": "There is no silicon channel, gate metal or fixed charge, and the layer was put at the interface by hand. The potentials have no explicit long-range electrostatics. PET-MAD's energies favour large dipoles more than r²SCAN's do, so it probably exaggerates differences between layers. The slab's free faces can set its gap. The melt's height is fixed by an assumed volume for each oxide, which the added thickness mostly repeats.", "note": "This is one small glass. Its step scatters from glass to glass by 0.6 to 1.2 V, depending on the layer, so only the mean of many is a prediction. A state's shares are as the DFT code divides it among the atoms, and another division would give other shares.", "zero_of_the_shifts": "The blank only adds HfO₂ to HfO₂, which should shift nothing, yet its vacuum step lies 0.26 ± 0.05 V from that of the stack with no layer, for an unknown cause. So the zero of these shifts is unsure by about that much, and those from the blank were mostly more negative than the measured ones.", "threshold_shift_of_all_cells_V": {"mean": -0.809, "standard_error": 0.084, "cells": 128, "mean_from_the_stack_with_no_layer": -0.544}, "r2SCAN": {"vacuum_step_hafnia_less_silica_eV": -0.434, "slab_gap_eV": 3.954, "highest_filled_state_shares": {"O": 0.67, "Si": 0.0, "Hf": 0.01, "Ge": 0.03, "Tl": 0.3}, "lowest_empty_state_shares": {"O": 0.48, "Si": 0.01, "Hf": 0.17, "Ge": 0.14, "Tl": 0.2}, "threshold_shift_V": -1.193, "largest_force_left_eV_per_angstrom": 0.033, "dopants": {"Ge": {"effective_coordination_number": 4.15, "oxygen_bond_angstrom": 1.783, "share_of_its_oxygens_on_Si": 0.07, "share_of_its_oxygens_on_Hf": 0.67}, "Tl": {"effective_coordination_number": 2.66, "oxygen_bond_angstrom": 2.557, "share_of_its_oxygens_on_Si": 0.0, "share_of_its_oxygens_on_Hf": 0.73}}, "Si_O_Si_bridges": 47, "oxygens_on_one_Si": 2, "O_O_bonds": 0}, "structure_from_the_learned_potentials": {"cell_angstrom": [10.5, 10.5, 29.0], "elements": "O O O Si O Si Si Si O O O O O O Si O Si Si O O O O O O Si O Si O O Si Si Si O Si O O O Si Si O O O O O O O O Si O O O Si O Si O O O O O O Si O Si O Si O Si O Si O Si O O O O O O O Hf O O O O O O Hf Hf Hf O Hf O Hf O O Hf O O O O O O O O O O Hf O O Hf O O O O Hf O Hf Hf O O O O Hf O Hf O O Hf O O O Hf Hf O O Hf Hf Hf Hf O Hf Hf O O Hf Ge O Tl O O Tl O O Tl Ge O O O O O Tl Ge Ge", "tags": "101000111111111001111000110001010101111100111011101011100000001001110000112112112122122211111222121211211222112211112222212112211111212222212221111111111111111111", "positions_angstrom": [[5.69, 7.846, 11.361], [4.009, 0.845, 5.691], [1.048, 1.634, 12.141], [4.506, 9.771, 5.806], [3.148, 3.468, 6.159], [2.521, 4.906, 6.755], [3.351, 4.977, 9.71], [9.041, 2.983, 9.241], [5.275, 10.435, 12.27], [9.996, 5.87, 10.91], [8.93, 2.24, 12.439], [10.198, 9.402, 12.152], [2.104, 5.62, 10.498], [8.419, 7.392, 12.225], [5.141, 1.541, 12.052], [4.399, 2.02, 8.051], [7.486, 9.611, 5.998], [3.905, 2.012, 9.597], [2.263, 9.857, 12.23], [2.848, 0.911, 10.194], [7.583, 9.773, 11.763], [7.993, 0.663, 5.856], [10.472, 0.589, 6.241], [8.596, 8.468, 5.583], [6.07, 9.434, 11.293], [7.356, 6.095, 10.243], [9.773, 7.464, 6.139], [3.448, 8.718, 5.095], [9.188, 4.302, 8.269], [2.425, 0.895, 11.783], [3.411, 1.947, 6.754], [8.454, 5.973, 11.451], [0.634, 7.739, 5.25], [10.417, 2.761, 12.007], [2.069, 1.305, 7.412], [3.88, 7.942, 13.951], [1.31, 7.31, 12.336], [8.843, 8.81, 11.554], [0.936, 6.64, 10.902], [7.719, 2.983, 10.209], [2.666, 6.396, 6.047], [0.243, 10.16, 8.636], [9.01, 8.643, 9.941], [3.208, 3.413, 9.996], [0.316, 3.916, 13.115], [9.349, 5.873, 6.066], [5.838, 9.83, 9.736], [1.102, 8.875, 12.809], [0.995, 7.87, 9.854], [8.902, 1.745, 8.135], [5.24, 1.881, 10.477], [9.834, 4.478, 6.78], [4.725, 5.577, 10.343], [7.665, 3.076, 11.848], [10.269, 3.02, 10.362], [1.863, 9.152, 6.935], [10.144, 7.732, 7.716], [6.03, 9.548, 5.225], [9.42, 3.087, 5.975], [0.948, 4.583, 6.929], [9.185, 1.55, 6.534], [3.348, 5.159, 8.112], [5.869, 6.713, 10.179], [7.209, 9.273, 7.56], [2.166, 7.961, 5.821], [6.34, 2.491, 12.621], [10.338, 8.637, 9.024], [7.916, 4.647, 12.237], [1.078, 0.036, 7.297], [4.611, 9.432, 7.404], [5.838, 8.989, 8.358], [5.655, 7.423, 8.747], [0.774, 2.49, 18.24], [8.727, 2.452, 18.159], [1.712, 4.282, 23.852], [5.868, 2.708, 18.351], [10.095, 4.02, 16.197], [4.151, 0.772, 23.902], [1.153, 9.551, 16.233], [8.412, 7.844, 20.051], [1.747, 2.535, 21.896], [3.149, 0.738, 20.064], [1.711, 0.781, 23.849], [6.964, 7.776, 23.853], [5.844, 0.811, 20.291], [5.588, 4.276, 22.379], [0.34, 4.278, 22.377], [8.257, 6.025, 23.477], [0.634, 4.277, 20.152], [7.358, 2.541, 19.756], [3.234, 4.071, 20.263], [2.194, 5.766, 19.828], [3.191, 7.501, 19.841], [4.154, 4.274, 23.903], [5.588, 0.774, 22.38], [9.401, 0.777, 23.905], [9.099, 6.055, 18.328], [1.749, 9.526, 21.895], [0.147, 7.703, 16.657], [9.404, 4.276, 23.903], [0.984, 9.511, 18.351], [0.704, 7.669, 20.206], [9.72, 2.529, 22.087], [8.414, 0.788, 20.014], [8.861, 9.516, 18.213], [8.255, 9.524, 23.478], [9.725, 9.53, 22.089], [4.472, 2.524, 22.09], [9.941, 0.825, 18.491], [3.933, 5.496, 18.368], [6.998, 6.027, 21.894], [9.723, 6.027, 22.084], [6.33, 10.229, 18.073], [4.695, 0.794, 18.657], [5.858, 7.905, 20.108], [9.929, 4.143, 18.316], [8.254, 2.526, 23.48], [4.473, 9.523, 22.087], [7.0, 9.521, 21.896], [6.963, 4.278, 23.85], [1.713, 7.775, 23.846], [7.3, 9.607, 19.736], [1.749, 6.023, 21.891], [9.93, 7.859, 18.67], [1.205, 5.585, 18.002], [4.474, 6.024, 22.087], [0.337, 0.78, 22.38], [3.48, 2.561, 18.3], [0.581, 0.828, 20.232], [5.875, 4.357, 20.215], [2.299, 9.36, 19.846], [1.988, 2.415, 19.83], [9.405, 7.774, 23.899], [8.432, 4.242, 19.875], [0.34, 7.776, 22.375], [5.592, 7.774, 22.38], [3.004, 6.024, 23.475], [3.003, 2.526, 23.478], [4.153, 7.774, 23.903], [7.439, 6.058, 19.747], [3.005, 9.523, 23.477], [6.997, 2.525, 21.897], [6.96, 0.775, 23.85], [4.767, 7.469, 18.384], [3.904, 8.533, 15.525], [3.87, 9.444, 18.51], [7.386, 9.706, 15.92], [5.325, 8.164, 16.47], [2.806, 7.517, 16.683], [7.046, 5.577, 15.487], [9.096, 5.95, 14.388], [0.009, 0.579, 16.468], [1.842, 2.483, 15.881], [10.31, 4.812, 14.624], [3.08, 10.073, 15.895], [0.938, 8.951, 14.377], [1.459, 5.548, 15.018], [6.41, 6.308, 18.126], [3.61, 1.76, 12.573], [3.666, 5.726, 13.353], [1.406, 6.469, 16.49], [4.59, 3.936, 18.972]]}, "structure_after_r2SCAN": {"cell_angstrom": [10.5, 10.5, 29.0], "elements": "O O O Si O Si Si Si O O O O O O Si O Si Si O O O O O O Si O Si O O Si Si Si O Si O O O Si Si O O O O O O O O Si O O O Si O Si O O O O O O Si O Si O Si O Si O Si O Si O O O O O O O Hf O O O O O O Hf Hf Hf O Hf O Hf O O Hf O O O O O O O O O O Hf O O Hf O O O O Hf O Hf Hf O O O O Hf O Hf O O Hf O O O Hf Hf O O Hf Hf Hf Hf O Hf Hf O O Hf Ge O Tl O O Tl O O Tl Ge O O O O O Tl Ge Ge", "tags": "101000111111111001111000110001010101111100111011101011100000001001110000112112112122122211111222121211211222112211112222212112211111212222212221111111111111111111", "positions_angstrom": [[5.766, 7.818, 11.33], [4.009, 0.845, 5.691], [1.062, 1.469, 12.025], [4.506, 9.771, 5.806], [3.148, 3.468, 6.159], [2.521, 4.906, 6.755], [3.394, 4.943, 9.703], [9.064, 2.975, 9.235], [5.344, 10.395, 12.262], [10.03, 5.828, 10.839], [9.002, 2.218, 12.422], [10.237, 9.328, 12.333], [2.138, 5.566, 10.466], [8.507, 7.307, 12.273], [5.192, 1.493, 12.04], [4.399, 2.02, 8.051], [7.486, 9.611, 5.998], [3.952, 1.985, 9.599], [2.334, 9.736, 12.125], [2.915, 0.845, 10.137], [7.652, 9.71, 11.796], [7.993, 0.663, 5.856], [10.472, 0.589, 6.241], [8.596, 8.468, 5.583], [6.144, 9.394, 11.29], [7.403, 6.078, 10.223], [9.773, 7.464, 6.139], [3.448, 8.718, 5.095], [9.188, 4.302, 8.269], [2.476, 0.787, 11.717], [3.411, 1.947, 6.754], [8.506, 5.933, 11.422], [0.634, 7.739, 5.25], [10.505, 2.673, 11.951], [2.069, 1.305, 7.412], [4.711, 7.311, 13.826], [1.332, 7.229, 12.288], [8.919, 8.749, 11.638], [0.978, 6.587, 10.854], [7.758, 2.979, 10.217], [2.666, 6.396, 6.047], [0.243, 10.16, 8.636], [9.114, 8.612, 10.024], [3.259, 3.381, 10.005], [0.514, 3.793, 13.021], [9.349, 5.873, 6.066], [5.895, 9.821, 9.739], [1.206, 8.773, 12.804], [1.064, 7.828, 9.804], [8.902, 1.745, 8.135], [5.29, 1.848, 10.468], [9.834, 4.478, 6.78], [4.779, 5.542, 10.31], [7.729, 3.052, 11.858], [10.315, 2.967, 10.316], [1.863, 9.152, 6.935], [10.144, 7.732, 7.716], [6.03, 9.548, 5.225], [9.42, 3.087, 5.975], [0.948, 4.583, 6.929], [9.185, 1.55, 6.534], [3.348, 5.159, 8.112], [5.912, 6.693, 10.161], [7.209, 9.273, 7.56], [2.166, 7.961, 5.821], [6.388, 2.457, 12.604], [10.385, 8.62, 9.034], [7.978, 4.624, 12.239], [1.078, 0.036, 7.297], [4.611, 9.432, 7.404], [5.838, 8.989, 8.358], [5.655, 7.423, 8.747], [1.711, 2.103, 18.195], [9.666, 2.02, 18.115], [2.715, 3.847, 23.783], [6.825, 2.265, 18.279], [10.832, 3.663, 16.162], [5.154, 0.338, 23.833], [2.037, 9.107, 16.162], [9.382, 7.433, 20.037], [2.75, 2.1, 21.827], [4.14, 0.31, 19.984], [2.714, 0.347, 23.78], [7.967, 7.341, 23.784], [6.828, 0.37, 20.204], [6.592, 3.841, 22.31], [1.343, 3.844, 22.308], [9.26, 5.59, 23.408], [1.622, 3.869, 20.095], [8.312, 2.107, 19.691], [4.212, 3.662, 20.185], [3.162, 5.356, 19.738], [4.164, 7.095, 19.755], [5.157, 3.84, 23.834], [6.591, 0.339, 22.311], [10.404, 0.343, 23.836], [10.076, 5.643, 18.353], [2.752, 9.092, 21.826], [0.929, 7.302, 16.617], [10.407, 3.842, 23.834], [1.9, 9.064, 18.286], [1.699, 7.226, 20.139], [10.723, 2.095, 22.018], [9.383, 0.365, 19.968], [9.797, 9.111, 18.173], [9.258, 9.09, 23.409], [10.728, 9.095, 22.02], [5.475, 2.09, 22.02], [10.896, 0.409, 18.45], [4.926, 5.106, 18.293], [8.002, 5.592, 21.825], [10.726, 5.592, 22.014], [7.21, 9.628, 18.023], [5.653, 0.347, 18.583], [6.829, 7.461, 20.067], [10.845, 3.723, 18.297], [9.257, 2.092, 23.411], [5.476, 9.089, 22.018], [8.003, 9.086, 21.827], [7.966, 3.844, 23.781], [2.716, 7.341, 23.777], [8.266, 9.179, 19.679], [2.752, 5.589, 21.822], [10.867, 7.464, 18.657], [2.148, 5.119, 17.887], [5.477, 5.59, 22.018], [1.34, 0.345, 22.31], [4.438, 2.14, 18.225], [1.591, 0.38, 20.156], [6.845, 3.94, 20.124], [3.238, 8.948, 19.762], [2.967, 2.001, 19.754], [10.408, 7.34, 23.83], [9.389, 3.808, 19.843], [1.343, 7.341, 22.306], [6.595, 7.339, 22.311], [4.007, 5.589, 23.406], [4.006, 2.091, 23.409], [5.156, 7.339, 23.834], [8.41, 5.644, 19.687], [4.008, 9.088, 23.408], [8.0, 2.09, 21.828], [7.963, 0.34, 23.781], [5.744, 7.098, 18.338], [4.718, 7.985, 15.368], [4.734, 9.031, 18.353], [8.41, 8.888, 15.853], [6.127, 7.62, 16.334], [3.524, 7.103, 16.494], [7.343, 5.055, 15.55], [9.435, 5.647, 14.608], [1.004, 0.211, 16.462], [2.516, 2.149, 15.754], [10.736, 4.575, 14.645], [3.919, 9.551, 15.62], [1.333, 8.774, 14.368], [1.935, 5.284, 14.833], [7.415, 5.963, 18.036], [3.637, 1.668, 12.528], [4.057, 5.19, 13.221], [2.136, 6.036, 16.387], [5.548, 3.514, 18.884]]}, "run_times": ["melt and quench of 2 cells with the learned potential PET-MAD, 64 runs (162 atoms): 2,270 to 5,699 s each on 4 vCPUs (AMD EPYC, Intel Xeon).", "r²SCAN relaxation, 128 runs (162 atoms): 89 to 699 s each on 16 vCPUs (AMD EPYC, Intel Xeon).", "HSE06 single point, 4 runs (162 atoms): 408 to 1,136 s each on 16 vCPUs (AMD EPYC, Intel Xeon)."]}